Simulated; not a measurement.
{"formula": "ScZr2Ru4Ga", "space_group": "R-3m", "property": "relaxed structure and formation energy", "method": {"name": "r²SCAN", "program": "dft", "known_error": "On alloys and other crystals with few anions or none in our tests, it missed measured formation enthalpies by 0.05 eV per atom and volumes by 1.5% on average. Its competing phases and elements may have used any of our builds. Put on one zero, their energies agreed within 0.13 meV per atom in nine of ten, but about one magnetic run in fifty ended in another state."}, "notes": ["A learned potential took the relaxation's first steps, and DFT finished it. No distortion of lower symmetry was looked for, except any that an order of spins or orbitals brings, so the crystal may be unstable against one.", "The hull is built from a list of measured and predicted phases of these elements, in the same method. Most of those were relaxed by a learned potential and then loosely by DFT, which in a few left the potential's cell as it was.", "In our tests the cohesive energies of 22 transition metals missed by 0.4 eV per atom on average, and a compound carries its elements' errors in proportion.", "The states at the Fermi level are averaged over about 0.1 eV.", "A label such as Ru1 counts that element's sites, in the structure's order.", "Our list of phases has no other structure of this formula, so none was compared."], "values": {"formation_energy_eV_per_atom": -0.649, "energy_above_hull_meV_per_atom": 3, "cohesive_energy_eV_per_atom": 6.08, "band_gap_eV": 0.0, "states_at_fermi_level_per_eV_per_atom": 0.48, "unenhanced_sommerfeld_coefficient_mJ_per_K2_per_mol_of_atoms": 1.13, "density_g_per_cm3": 9.08, "volume_Å3_per_atom": 16.03, "magnetic_order": "none", "dimensions_of_bonding": 3, "is_polar": false, "nearest_neighbours_Å": {"Zr–Ru": 2.65, "Ru–Ga": 2.69, "Sc–Ru": 2.73}, "neighbours": {"Sc": "8 Ru (2 at 2.73 and 6 at 2.77 Å) and 6 Zr at 3.23 Å", "Zr": "8 Ru at 2.65 to 2.87 Å, 3 Ga at 3.12 Å and 3 Sc at 3.23 Å", "Ru1": "4 Zr (1 at 2.65 and 3 at 2.73 Å), 1 Sc at 2.73 Å, 3 Ga at 2.76 Å and 6 Ru (3 at 3.15 and 3 at 3.18 Å)", "Ru2": "1 Ga at 2.69 Å, 3 Sc at 2.77 Å, 4 Zr (3 at 2.77 and 1 at 2.87 Å) and 6 Ru (3 at 3.15 and 3 at 3.23 Å)", "Ga": "8 Ru (2 at 2.69 and 6 at 2.76 Å) and 6 Zr at 3.12 Å"}, "lowest_mixture_of_other_formulas": [{"formula": "ScZrRu2", "space_group": "Fm-3m", "share_of_atoms": 0.5, "formation_energy_eV_per_atom": -0.706, "structure_is_from": "the Materials Project"}, {"formula": "Ru2ZrGa", "space_group": "Fm-3m", "share_of_atoms": 0.5, "formation_energy_eV_per_atom": -0.598, "structure_is_from": "the Materials Project"}], "energy_above_that_mixture_meV_per_atom": 3}, "structure": {"cell": {"a": 4.509, "c": 21.853}, "sites": [["Sc", "3a", 0, 0, 0], ["Zr", "6c", 0, 0, 0.2458], ["Ru", "6c", 0, 0, 0.1247], ["Ru", "6c", 0, 0, 0.3771], ["Ga", "3b", 0, 0, 0.5]], "relaxed_in": "r²SCAN", "before_relaxation": {"source": "a calculated one from the Alexandria database", "space_group": "R-3m", "cell": {"a": 4.535, "c": 22.067}, "sites": [["Sc", "3a", 0, 0, 0], ["Zr", "6c", 0, 0, 0.2462], ["Ru", "6c", 0, 0, 0.1249], ["Ru", "6c", 0, 0, 0.3767], ["Ga", "3b", 0, 0, 0.5]]}}, "notes_on_the_results": {"notes": ["The formation energy is relative to hcp Sc (ferromagnetic in r²SCAN, unlike the real metal; the moments lower that metal by about 40 meV per Sc atom), ω-Zr (lower in r²SCAN than its usual form), hcp Ru and α-Ga.", "The relaxed crystal is itself among the listed phases, one from Alexandria.", "No lower state came from starting with parallel spins."]}, "run_times": {"relaxation_and_ground_state": ["The learned potential PET-MAD, first guess at the structure, which DFT may not use (8 atoms): 13 s on 4 vCPUs (AMD EPYC).", "r²SCAN single point, 5 runs (8 atoms): from 8 s (256 k-points, light settings) to 17 s (864 k-points) on 4 vCPUs (AMD EPYC), summing to 61 s.", "r²SCAN relaxation (8 atoms, 320 k-points, 6 steps): 23 s on 4 vCPUs (AMD EPYC).", "r²SCAN single point with band energies (8 atoms, 392 k-points, bands at 180 k-points): 8 s on 16 vCPUs (AMD EPYC).", "Together these used 8.6 vCPU-minutes."]}}